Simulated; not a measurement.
{"formula": "Cs3CeF6", "space_group": "Fm-3m", "property": "band gap and magnetic moments under pressure", "method": {"name": "r²SCAN+U (U = 1 eV on Ce), from cells of slightly less and more volume with the shape and atoms relaxed, at 0 K", "program": "dft", "known_error": "In our tests of r²SCAN on nine mostly stiff crystals without moments, the gap's dE/d ln V was on average 1.0 eV from the measured one and its dE/dP 7 meV per GPa, though a soft crystal's error per GPa can be many times that, and those tests say nothing of a magnet's slopes."}, "notes": ["The remaining notes are on the crystal's structure and ground state.", "A real form can lie above another if it is made at high pressure or temperature. DFT can also misrank two forms, as r²SCAN puts rutile above anatase, and hcp Co above bcc.", "In our tests on UO₂, CeO₂ and CeF₃, the gap in r²SCAN+U was about 1 to 3 eV too narrow (against the measured gaps in Chen and Kaltsoyannis, J. Phys. Chem. C 126, 11426, 2022; Lukens et al., Chemical Science, 2023; and Itoh et al., Journal of Luminescence, 2009).", "r²SCAN+U can choose the wrong magnetic order, or give one to a crystal that really has none."], "caution": "Some of these results are doubtful; see the notes after them.", "values": {"gap_slope_with_pressure_meV_per_GPa": 20.2, "gap_slope_with_log_volume_eV": -0.54, "least_direct_gap_slope_with_log_volume_eV": -0.55, "log_moment_slope_with_log_volume": -0.01, "hydrostatic_bulk_modulus_GPa": 26.8}, "structure": {"cell": {"a": 10.177}, "sites": [["Cs", "4a", 0, 0, 0], ["Cs", "8c", 0.25, 0.25, 0.25], ["Ce", "4b", 0.5, 0.5, 0.5], ["F", "24e", 0.2755, 0, 0]], "relaxed_in": "r²SCAN+U (U = 1 eV on Ce)", "starting_structure": "a calculated one from the Materials Project"}, "ground_state": {"method": "r²SCAN+U", "program": "dft", "energy_above_hull_meV_per_atom": 65, "band_gap_eV": 1.59, "magnetic_order": "ferromagnetic", "kind_of_order_is_decided_in_this_method": false}, "notes_on_the_results": {"notes": ["With 2% less and more volume (steps of 0.02 in ln V), and the shape and atoms relaxed, in the same magnetic order, the pressure changes by +0.57 and −0.50 GPa, which is a bulk modulus of 26.8 GPa.", "The r²SCAN+U gap changes by +10 meV when squeezed and by −12 meV when stretched, so dE/d ln V is −0.54 eV and dE/dP is 20.2 meV per GPa.", "The gap stays direct, so the least direct gap has nearly the same slope.", "The integral of the spin density's size, which is 0.11 μB per atom, changes by +0.01% when squeezed and by −0.01% when stretched, so d ln m/d ln V is −0.01. The net moment doesn't change.", "A small strain leads to a lower energy, so the structure may be unstable, and these results are for it with its symmetry kept.", "A slope of under 1 eV in the volume is within the method's error, so even its sign is unsure.", "The remaining notes are on the crystal's structure and ground state.", "Another structure of this formula, one built by analogy with a form of Cs₃LaBr₆, in space group P2_1/c, lies 55 meV per atom below the crystal.", "The magnetic order is undecided, since the lowest states are too close to rank with confidence. The spins lie 7.2 Å or more apart and hardly couple, so they would be paramagnetic at all but the lowest temperatures."]}, "run_times": {"this_property": ["r²SCAN+U relaxation in a fixed cell, 3 runs (10 atoms, 6×6×6 k-mesh, spin-polarised): from 17 s (1 step) to 37 s (4 steps) on 16 vCPUs (AMD EPYC), summing to 90 s.", "r²SCAN+U single point with band energies, 3 runs (10 atoms, 6×6×6 k-mesh, bands at 8 k-points, spin-polarised): 27 s each on 4 vCPUs (AMD EPYC), summing to 81 s.", "Together these used 29 vCPU-minutes."]}}